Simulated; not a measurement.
{"formula": "Ca2Nb2O7", "space_group": "C2/m", "property": "effective masses", "method": {"name": "r²SCAN without spin–orbit coupling or phonons, as the bare bands' conductivity masses, averaged over each edge's carriers at 300 K", "program": "The DFT code and BoltzTraP2 26.3.1"}, "notes": ["A carrier's mass is the harmonic mean over directions.", "The distance to the next band is the least at one k-point, among the states within 0.1 eV of the edge.", "Coordinates of k are in the reciprocal axes of the conventional cell.", "The remaining notes are on the crystal's structure and ground state.", "In a wide-gap oxide of Ti, V, Nb, Ta, Mo or W, the gap in r²SCAN is typically 0 to 15% below the measured edge of absorption, by our tests."], "caution": "Some of these results are doubtful; see the notes after them.", "structure": {"cell": {"a": 6.793, "b": 9.64, "c": 5.471, "beta": 101.02}, "sites": [["Ca", "4g", 0, 0.312, 0], ["Nb", "4i", 0.2532, 0, 0.3938], ["O", "2c", 0, 0, 0.5], ["O", "4i", 0.4321, 0, 0.7093], ["O", "8j", 0.2298, 0.1592, 0.2078]], "relaxed_in": "r²SCAN", "starting_structure": "a calculated one from the Alexandria database"}, "values": {"electron_mass_mₑ": 3.8, "electron_masses_by_direction_mₑ": {"at 2° from a": 1.4, "at 2° from the normal to the ab plane": 17, "along b": 34}, "electron_density_of_states_mass_mₑ": 8.9, "effective_density_of_conduction_states_at_300_K_per_cm3": 6.6e+20, "conduction_bottom_at": "near k = (0.45, 0.05, 0.42)", "distance_to_the_next_conduction_band_eV": 0.08, "hole_mass_mₑ": 3.2, "hole_masses_by_direction_mₑ": {"at 4° from c": 2.3, "at 4° from the normal to the bc plane": 3.2, "along b": 5.6}, "hole_density_of_states_mass_mₑ": 5.1, "effective_density_of_valence_states_at_300_K_per_cm3": 2.9e+20, "valence_top_at": "zone-boundary point k = (0, 1, 0.5)", "distance_to_the_next_valence_band_eV": 0.02}, "ground_state": {"method": "r²SCAN", "program": "dft", "energy_above_hull_meV_per_atom": 30, "magnetic_order": "none"}, "notes_on_the_results": {"notes": ["The remaining notes are on the crystal's structure and ground state.", "The crystal lies 30 meV per atom above another structure of this formula, in space group Pna2_1."], "on_the_method": {"known_error": "We have no test on bands as narrow as its electrons' and holes', whose masses depend strongly on the functional, and whose real carriers often hop as small polarons."}}, "run_times": {"this_property": ["r²SCAN single point with band energies, 2 runs (11 atoms, 60 k-points): 6 s (bands at 1 k-point) and 12 s (bands at 88 k-points) on 4 vCPUs.", "r²SCAN single point with band energies, 4 runs (11 atoms, 60 k-points): from 10 s (bands at 294 k-points) to 12 s (bands at 320 k-points) on 16 vCPUs, summing to 44 s.", "BoltzTraP2, band interpolation and Boltzmann transport (11 atoms, 8 bands, 610 irreducible k-points): 11 s on 4 vCPUs (Intel Xeon).", "Together these used 14 vCPU-minutes."]}}